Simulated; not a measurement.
{"formula": "Pt4Cu3Sb", "space_group": "I4/mmm", "property": "orbital make-up of the electronic states", "method": {"name": "r²SCAN, with Löwdin's projections of the states", "program": "our DFT code", "known_error": "In our tests on 61 crystals, our DFT code and VASP agreed within 0.05 eV on a centre and 1 point on a share nine times in ten, but another choice of orbitals often changes a share by 10 to 60% of itself, and typically moves a centre by 0.1 eV, or by 0.3 for an early metal's d and 0.7 for a metal's p."}, "notes": ["Our DFT code projects the states on free atoms' orbitals, made orthogonal by Löwdin's method, and our own script averages over energy, so counts and shares are approximate.", "A shell's centre is the mean energy of the middle 80% of its filled states, over all its element's atoms, and its marks are the means around their 10% and 90% points. Its count includes its share of the bonds, so a formally empty shell has one too.", "Energies are from the Fermi level, and states are counted down to −12 eV, or −17 for Sb 5s and Sb 5p. A shell may have gaps between its marks, so its centre is a mean and needn't be a level. Weight in a distant band can pull a mark far out, and the centre too.", "Densities of states are of both spins, and are converged to about 5%, except beside narrow peaks and in dips. Those at the Fermi level are averaged over about 0.1 eV, so beside a steep edge they take in its tail.", "The rest of the states lies in shells that aren't named, such as most elements' outer s, or in no orbital, as between the atoms. Most metals' empty p shells aren't projected on, so their neighbours' counts and shares take in part of that weight.", "These states are calculated without spin–orbit coupling, which would split Pt 5d and Sb 5p."], "structure": {"cell": {"a": 4.019, "c": 14.358}, "sites": [["Pt", "8g", 0, 0.5, 0.1296], ["Cu", "2a", 0, 0, 0], ["Cu", "4e", 0, 0, 0.2488], ["Sb", "2b", 0, 0, 0.5]], "relaxed_in": "r²SCAN", "starting_structure": "a calculated one from the Alexandria database"}, "values": {"filled_shells": {"Pt 5d": {"electrons_per_atom": 9.1, "centre_eV": -3.52, "lower_mark_eV": -5.9, "upper_mark_eV": -1.2}, "Cu 3d": {"electrons_per_atom": 9.8, "centre_eV": -2.54, "lower_mark_eV": -4.4, "upper_mark_eV": -1.2}, "Sb 5s": {"electrons_per_atom": 1.6, "centre_eV": -10.89, "lower_mark_eV": -12.6, "upper_mark_eV": -2.8}, "Sb 5p": {"electrons_per_atom": 3.3, "centre_eV": -5.77, "lower_mark_eV": -8.0, "upper_mark_eV": -1.6}}, "states_at_the_fermi_level_per_eV_per_atom": 0.31, "mean_states_per_eV_per_atom_in_ranges_from_the_fermi_level": {"−1.5 to 0 eV": 0.94, "−0.3 to 0 eV": 0.34, "0 to 0.3 eV": 0.29, "0 to 1.5 eV": 0.34}, "shares_at_the_fermi_level_percent": {"Pt 5d": 45, "Cu 3d": 18, "Sb 5p": 11, "Sb 5s": 3, "the rest": 23}, "states_at_the_fermi_level_per_eV_per_atom_of_its_element": {"Pt 5d": 0.28, "Cu 3d": 0.15, "Sb 5s": 0.072, "Sb 5p": 0.27}}, "ground_state": {"method": "r²SCAN", "program": "our DFT code", "energy_above_hull_meV_per_atom": 23, "magnetic_order": "none"}, "notes_on_the_results": {"notes": ["Within 1.5 eV of the Fermi level the density of states, per eV and atom and averaged over about 0.1 eV, is highest (1.90) at −1.00 eV. Within 1.5 eV of the Fermi level it is lowest (0.25) at +1.05 eV."]}, "run_times": {"this_property": ["Our DFT code, r²SCAN single point with density of states (8 atoms, 9×9×9 k-mesh, 17×17×17 k-mesh for the density of states): 24 s on 16 vCPUs (AMD EPYC)."]}}